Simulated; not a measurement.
{"formula": "Ba11W4O23", "space_group": "P1", "property": "Bader charges", "method": {"name": "r²SCAN, with Bader's analysis of the density", "program": "our DFT code", "known_error": "In our tests on over 100 crystals, our DFT code's and VASP's mean charges of an element differed by 0.01 e in the median, and by about 0.3 e at most, in perchlorates, where our DFT code's match a calculation with all the electrons."}, "notes": ["Sites are numbered by element in the order of the structure's list, and are given only where an element's atoms differ by 0.05 e or more.", "A Bader charge is not an oxidation state: in a salt it's usually smaller, and in an alloy it also counts how the atoms share the space.", "Our own script averages the atoms' charges, and gives any maximum of the density on a bond between two like atoms of a non-metal or metalloid to those atoms.", "The values leave out spin–orbit coupling.", "The remaining notes are on the crystal's structure and ground state.", "In a wide-gap oxide of Ti, V, Nb, Ta, Mo or W, the gap in r²SCAN is typically 0 to 15% below the measured edge of absorption, by our tests."], "caution": "The crystal's structure or ground state is in some doubt; see the notes after the results.", "values": {"mean_charges_e": {"Ba": 1.59, "W": 3.07, "O": -1.3}, "charges_of_unlike_sites_e": {"W1": 3.12, "W2": 3.07, "W3": 2.98, "W4": 3.11, "W5": 3.12, "W6": 3.09, "W7": 3.11, "W8": 2.96, "O1": -1.22, "O2": -1.32, "O3": -1.3, "O4": -1.25, "O5": -1.31, "O6": -1.31, "O7": -1.31, "O8": -1.31, "O9": -1.32, "O10": -1.31, "O11": -1.29, "O12": -1.31, "O13": -1.25, "O14": -1.29, "O15": -1.32, "O16": -1.32, "O17": -1.3, "O18": -1.31, "O19": -1.32, "O20": -1.29, "O21": -1.27, "O22": -1.31, "O23": -1.29, "O24": -1.32, "O25": -1.27, "O26": -1.33, "O27": -1.3, "O28": -1.23, "O29": -1.28, "O30": -1.31, "O31": -1.33, "O32": -1.28, "O33": -1.33, "O34": -1.31, "O35": -1.25, "O36": -1.29, "O37": -1.3, "O38": -1.29, "O39": -1.31, "O40": -1.32, "O41": -1.28, "O42": -1.31, "O43": -1.3, "O44": -1.31, "O45": -1.24, "O46": -1.31}, "mean_basin_volumes_Å3": {"Ba": 24.2, "W": 9.0, "O": 15.2}}, "structure": {"cell": {"a": 12.037, "b": 12.253, "c": 12.359, "alpha": 60.48, "beta": 60.45, "gamma": 60.98}, "sites": [["Ba", "1a", 0, 0, 0], ["Ba", "1a", 0.0097, 0.9262, 0.5585], ["Ba", "1a", 0.0139, 0.5412, 0.5652], ["Ba", "1a", 0.0753, 0.1545, 0.1951], ["Ba", "1a", 0.0914, 0.5957, 0.1914], ["Ba", "1a", 0.0986, 0.1622, 0.6096], ["Ba", "1a", 0.2273, 0.767, 0.7845], ["Ba", "1a", 0.2274, 0.7868, 0.2522], ["Ba", "1a", 0.222, 0.2249, 0.8208], ["Ba", "1a", 0.3398, 0.1974, 0.2483], ["Ba", "1a", 0.3875, 0.5225, 0.5822], ["Ba", "1a", 0.4942, 0.5147, 1.0007], ["Ba", "1a", 0.4862, 0.9486, 0.56], ["Ba", "1a", 0.4986, 0.9649, 0.0317], ["Ba", "1a", 0.6213, 0.1531, 0.6222], ["Ba", "1a", 0.6511, 0.5637, 0.2038], ["Ba", "1a", 0.7243, 0.2137, 0.2356], ["Ba", "1a", 0.6627, 0.5703, 0.6161], ["Ba", "1a", 0.7144, 0.2157, 0.8433], ["Ba", "1a", 0.7175, 0.7442, 0.8085], ["Ba", "1a", 0.7251, 0.8121, 0.2447], ["Ba", "1a", 1.0028, 0.5286, 0.9675], ["W", "1a", 0.3587, 0.3679, 0.9142], ["W", "1a", 0.3589, 0.8706, 0.9078], ["W", "1a", 0.3692, 0.3677, 0.4036], ["W", "1a", 0.3665, 0.8574, 0.4085], ["W", "1a", 0.8528, 0.8765, 0.4058], ["W", "1a", 0.8627, 0.873, 0.8999], ["W", "1a", 0.8629, 0.3729, 0.9006], ["W", "1a", 0.8802, 0.3684, 0.4011], ["O", "1a", 0.2579, 0.5222, 0.3254], ["O", "1a", 0.2476, -0.0175, 0.019], ["O", "1a", 0.252, 0.5292, 0.8163], ["O", "1a", 0.3311, 0.2119, 0.4754], ["O", "1a", 0.2891, 0.4368, 0.0548], ["O", "1a", 0.2384, -0.0469, 0.5306], ["O", "1a", 0.2367, 0.7673, 1.0141], ["O", "1a", 0.246, 0.7604, 0.4717], ["O", "1a", 0.2512, -0.0133, 0.792], ["O", "1a", 0.2099, 0.3019, -0.0021], ["O", "1a", 0.0061, 0.4474, 0.8113], ["O", "1a", 0.2894, -0.0148, 0.2705], ["O", "1a", 0.5174, 0.3743, 0.407], ["O", "1a", 0.2663, 0.3947, 0.5694], ["O", "1a", 0.4454, 0.7278, 0.5459], ["O", "1a", 0.4646, 0.7543, 0.0252], ["O", "1a", 0.5032, 0.4424, 0.8238], ["O", "1a", 0.4783, -0.023, 0.8019], ["O", "1a", 0.4289, 0.2934, 0.7761], ["O", "1a", 0.467, 0.2064, 0.0071], ["O", "1a", 0.4718, 0.3312, 0.2434], ["O", "1a", 0.469, 0.7585, 0.7989], ["O", "1a", 0.4834, -0.0421, 0.3414], ["O", "1a", 0.4999, 0.7565, 0.2917], ["O", "1a", 0.8314, 0.3139, 0.3157], ["O", "1a", 0.7037, 0.0171, 0.473], ["O", "1a", 0.7292, 0.7828, 0.4745], ["O", "1a", 0.737, 0.3424, 0.5541], ["O", "1a", 0.7449, -0.0191, 0.0098], ["O", "1a", 0.7509, 0.7591, 0.007], ["O", "1a", 0.7551, -0.018, 0.7828], ["O", "1a", 0.7188, 0.3004, 0.9931], ["O", "1a", 0.7648, 0.4861, 1.0091], ["O", "1a", 0.775, 0.5141, 0.7737], ["O", "1a", 0.857, 0.5337, 0.2698], ["O", "1a", 0.8173, 0.9712, 0.2416], ["O", "1a", 0.8933, 0.7836, 0.5676], ["O", "1a", 0.9412, 0.4307, 0.4702], ["O", "1a", 0.9737, 0.7696, 0.0119], ["O", "1a", 0.9718, -0.0103, 0.7909], ["O", "1a", 0.9795, 0.7614, 0.7939], ["O", "1a", 0.9813, 0.9642, 0.3402], ["O", "1a", 0.9966, 0.7407, 0.3335], ["O", "1a", 0.954, 0.2344, 1.0261], ["O", "1a", 1.0413, 0.2308, 0.387], ["O", "1a", 0.9569, 0.26, 0.7953]], "relaxed_in": "r²SCAN", "starting_structure": "a calculated one from the Materials Project"}, "ground_state": {"method": "r²SCAN", "program": "our DFT code", "energy_above_hull_meV_per_atom": 5, "magnetic_order": "none"}, "notes_on_the_results": {"notes": ["The remaining notes are on the crystal's structure and ground state.", "The crystal's relaxation moved far from the starting structure."]}, "run_times": {"this_property": ["Our DFT code, r²SCAN single point with Bader charges (76 atoms, 3×3×3 k-mesh): 2.0 min on 16 vCPUs (AMD EPYC)."]}}